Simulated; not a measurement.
{"formula": "SrRh6SiP3", "space_group": "P-6m2", "property": "electric field gradients and quadrupole couplings", "method": {"name": "r²SCAN", "program": "dft", "known_error": "In our tests on 74 crystals, 83 quadrupole couplings of various elements lay typically 10% from the measured ones, and within 25% four times in five, though small ones can be far off."}, "notes": ["The gradients are for atoms at rest. Vzz is the tensor's principal value of largest size. A coupling is the size of eQVzz/h, for the isotope's tabulated quadrupole moment Q (Stone, IAEA, INDC(NDS)-0833, 2021). A site's number counts its element's sites in the structure's order."], "caution": "Some of these results are doubtful; see the notes after them.", "values": {"sites": {"Sr": {"Vzz_1e21_V_per_m2": -2.35, "asymmetry": 0.0, "Vzz_axis": "along c", "isotope": "87Sr", "quadrupole_coupling_size_MHz": 17.3, "highest_NQR_line_MHz": 2.89}, "Rh1": {"Vzz_1e21_V_per_m2": -4.59, "asymmetry": 0.38}, "Rh2": {"Vzz_1e21_V_per_m2": -2.32, "asymmetry": 0.71}, "Si": {"Vzz_1e21_V_per_m2": -0.23, "asymmetry": 0.0}, "P": {"Vzz_1e21_V_per_m2": 1.95, "asymmetry": 0.66}}}, "structure": {"cell": {"a": 7.029, "c": 3.718}, "sites": [["Sr", "1a", 0, 0, 0], ["Rh", "3j", 0.5355, 0.4645, 0], ["Rh", "3k", 0.2004, 0.7996, 0.5], ["Si", "1c", "1/3", "2/3", 0], ["P", "3k", 0.8074, 0.1926, 0.5]], "relaxed_in": "r²SCAN", "starting_structure": "a calculated one from the Open Quantum Materials Database"}, "ground_state": {"method": "r²SCAN", "program": "dft", "energy_above_hull_meV_per_atom": 38, "magnetic_order": "none"}, "notes_on_the_results": {"notes": ["At Rh1, Rh2, Si and P, a coarser mesh of k-points may change the gradient by up to a quarter, or by 0.04 × 10²¹ V/m² where it is small."]}, "run_times": {"this_property": ["r²SCAN single point with electric field gradients, 2 runs (11 atoms): 24 s (637 k-points) and 42 s (1,377 k-points) on 4 vCPUs (AMD EPYC)."]}}